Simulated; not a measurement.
{"formula": "ZrIrSb", "space_group": "F-43m", "property": "band gap", "method": {"name": "HSE06, without phonons or spin–orbit coupling, but for the values that name the coupling", "program": "dft", "known_error": "In our tests on nine compounds of Pd, Pt or Ir without moments, none an oxide, fluoride or chloride, HSE06 missed the measured gap by 0.3 eV on average, either way."}, "notes": ["In our tests on eight semiconductors of Ru or Ir, HSE06's gaps were 0.3 eV wider than measured on average, and r²SCAN's were the nearer in six.", "The change that spin–orbit coupling makes to the gap is from HSE06 made self-consistent with it."], "values": {"band_gap_eV": 2.08, "gap_type": "indirect", "valence_top_at": "Γ", "conduction_bottom_at": "X", "least_direct_gap_eV": 2.44, "least_direct_gap_at": "Γ", "band_gap_with_spin_orbit_eV": 1.91, "least_direct_gap_with_spin_orbit_eV": 2.27}, "measured": ["Measured: optical gap 1.9 eV (diffuse reflectance).", "Measured: smallest direct gap 1.9 eV (powder, diffuse reflectance)."], "structure": {"cell": {"a": 6.33}, "sites": [["Zr", "4a", 0, 0, 0], ["Ir", "4c", 0.25, 0.25, 0.25], ["Sb", "4b", 0.5, 0.5, 0.5]], "relaxed_in": "r²SCAN", "starting_structure": "a calculated one, made by putting other elements into a structure from the Materials Project or the Crystallography Open Database and relaxing it with the learned potential PET-OMat"}, "ground_state": {"method": "r²SCAN", "program": "dft", "energy_above_hull_meV_per_atom": 0, "band_gap_eV": 1.67, "band_gap_with_spin_orbit_eV": 1.5, "magnetic_order": "none"}, "run_times": {"this_property": ["HSE06 single point with band energies (3 atoms, 5×5×5 k-mesh, bands at 3 k-points): 11 s on 16 vCPUs (AMD EPYC).", "HSE06 single point (3 atoms, 4×4×4 k-mesh): 5 s on 16 vCPUs (AMD EPYC).", "HSE06+SOC single point (3 atoms, 4×4×4 k-mesh): 15 s on 16 vCPUs (AMD EPYC).", "Together these used 8.3 vCPU-minutes."]}}